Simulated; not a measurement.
{"formula": "NiPuBr6", "space_group": "C2/m", "property": "magnetic ground state among collinear orders", "method": {"name": "r²SCAN+U+rVV10 (U = 2.4 eV on Ni)", "program": "dft", "known_error": "On oxides and halides with a U in our tests, it told rightly whether a magnet has a net moment or is an antiferromagnet in 158 of 184, missed measured ordered moments by 0.3 μB on average, and gave an order to 10 of 11 that really have none."}, "notes": ["The moments are spins alone, and a site's is that within a sphere whose radius is about 0.4 of its atom's shortest bond.", "A label such as Br2 counts that element's sites, in the structure's order.", "The values with spin–orbit coupling rest on a further run, with no atom moved and the spins started along c. All the others leave it out. A small change in an actinide's spin doesn't show that the coupling matters little.", "A partly filled 5f shell has several states in r²SCAN, and a calculation can end in one that is up to 0.1 eV per atom above the lowest, with another gap and another ranking of the magnetic orders.", "The moments on plutonium are the spins alone, without the orbital moment, which opposes the spin and is usually as large or larger. The real moments on plutonium, and their order, may be quite different, or they may vanish. With five 5f electrons plutonium's real moment is about 1 μB at most, and with six it is zero, so a larger spin here doesn't mean a larger real moment.", "r²SCAN puts the filled 5f levels of plutonium too high and the empty ones too low, so the real gap may be much wider than r²SCAN's, as it was by 1.5 to 2 eV in our tests of three dioxides."], "caution": "Some of these results are doubtful; see the notes after them.", "structure": {"cell": {"a": 6.613, "b": 11.475, "c": 6.584, "beta": 108.13}, "sites": [["Ni", "2a", 0, 0, 0], ["Pu", "2d", 0, 0.5, 0.5], ["Br", "4i", 0.2489, 0, 0.7587], ["Br", "8j", 0.2256, 0.1585, 0.2331]], "relaxed_in": "r²SCAN+U+rVV10 (U = 2.4 eV on Ni)", "starting_structure": "a calculated one from the Alexandria database"}, "values": {"magnetic_order": "antiferromagnetic", "kind_of_order_is_decided_in_this_method": true, "net_moment_μB_per_formula_unit": 0.0, "site_moments_μB": {"Ni": [1.63, -1.63], "Pu": [4.07, -4.07], "Br2": [0.08, -0.08]}, "with_spin_orbit": {"sizes_of_spin_moments_μB": {"Ni": 1.63, "Pu": 3.87}}, "without_it_on_the_same_k_points": {"sizes_of_spin_moments_μB": {"Ni": 1.63, "Pu": 4.07}}}, "ground_state": {"method": "r²SCAN+U+rVV10", "program": "dft", "energy_above_hull_meV_per_atom": 61}, "notes_on_the_results": {"notes": ["By their coarse meshes of k-points, the list's energies can be several meV off.", "Spins are opposed in all of the Ni–Pu pairs at 3.87 Å and in none at 5.34 Å. The spins form alternating (111) layers, 3.7 Å apart. The pairs that Br bridges at over 140° are Ni–Br–Pu at 5.34 Å (179°), all parallel.", "This is the lowest state found from 16 collinear starts. The list's distances and energies, per Ni or Pu atom, are from rougher runs with fewer k-points, on the structure to which parallel spins first relaxed. With the two compared states relaxed and with the full k-points, this state lies 43 meV per Ni or Pu atom below the state that parallel spins led to. Some spins of a parallel start turned over by themselves, so there is no relaxed parallel state to compare with. The list leaves out further states, from +1.1 up."]}}